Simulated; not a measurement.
{"formula": "Mg3(AsO4)2", "space_group": "I-4", "property": "electric field gradients and quadrupole couplings", "method": {"name": "r²SCAN", "program": "dft", "known_error": "In our tests on 74 crystals, 83 quadrupole couplings of various elements lay typically 10% from the measured ones, and within 25% four times in five, though small ones can be far off."}, "notes": ["The gradients are for atoms at rest. Vzz is the tensor's principal value of largest size. A coupling is the size of eQVzz/h, for the isotope's tabulated quadrupole moment Q (Stone, IAEA, INDC(NDS)-0833, 2021). A site's number counts its element's sites in the structure's order.", "The remaining notes are on the crystal's structure and ground state.", "The gap in r²SCAN is typically 20 to 30% too narrow, by our tests."], "caution": "The crystal's structure or ground state is in some doubt; see the notes after the results.", "structure": {"cell": {"a": 6.799, "c": 18.843}, "sites": [["Mg", "2a", 0, 0, 0], ["Mg", "4e", 0, 0, 0.2712], ["Mg", "4f", 0, 0.5, 0.0224], ["Mg", "8g", 0.2437, 0.247, 0.374], ["As", "2b", 0, 0, 0.5], ["As", "2c", 0, 0.5, 0.25], ["As", "8g", 0.1541, 0.7519, 0.8744], ["O", "8g", 0.0064, 0.2769, 0.9456], ["O", "8g", 0.0101, 0.2034, 0.8096], ["O", "8g", 0.0414, 0.2705, 0.0976], ["O", "8g", 0.0479, 0.2191, 0.644], ["O", "8g", 0.051, 0.2923, 0.2951], ["O", "8g", 0.0598, 0.2096, 0.4569]], "relaxed_in": "r²SCAN", "starting_structure": "a calculated one from the Materials Project"}, "values": {"sites": {"Mg1": {"Vzz_1e21_V_per_m2": 0.9, "asymmetry": 0.0, "isotope": "25Mg", "quadrupole_coupling_size_MHz": 4.33, "highest_NQR_line_MHz": 1.3}, "Mg2": {"Vzz_1e21_V_per_m2": 0.58, "asymmetry": 0.62, "isotope": "25Mg", "quadrupole_coupling_size_MHz": 2.78, "highest_NQR_line_MHz": 0.784}, "Mg3": {"Vzz_1e21_V_per_m2": -0.72, "asymmetry": 0.33, "isotope": "25Mg", "quadrupole_coupling_size_MHz": 3.47, "highest_NQR_line_MHz": 1.02}, "Mg4": {"Vzz_1e21_V_per_m2": -0.71, "asymmetry": 0.2, "isotope": "25Mg", "quadrupole_coupling_size_MHz": 3.43, "highest_NQR_line_MHz": 1.02}, "As1": {"Vzz_1e21_V_per_m2": 7.22, "asymmetry": 0.0, "Vzz_axis": "along c", "isotope": "75As", "quadrupole_coupling_size_MHz": 54.3, "highest_NQR_line_MHz": 27.1}, "As2": {"Vzz_1e21_V_per_m2": 5.78, "asymmetry": 0.0, "Vzz_axis": "along c", "isotope": "75As", "quadrupole_coupling_size_MHz": 43.5, "highest_NQR_line_MHz": 21.7}, "As3": {"Vzz_1e21_V_per_m2": 7.97, "asymmetry": 0.35, "Vzz_axis": "at 83° to its shortest bond (to O)", "isotope": "75As", "quadrupole_coupling_size_MHz": 59.9, "highest_NQR_line_MHz": 30.6}, "O1": {"Vzz_1e21_V_per_m2": 11.0, "asymmetry": 0.13, "isotope": "17O", "quadrupole_coupling_size_MHz": 6.84, "highest_NQR_line_MHz": 2.04}, "O2": {"Vzz_1e21_V_per_m2": 13.4, "asymmetry": 0.39, "isotope": "17O", "quadrupole_coupling_size_MHz": 8.3, "highest_NQR_line_MHz": 2.42}, "O3": {"Vzz_1e21_V_per_m2": 13.8, "asymmetry": 0.05, "isotope": "17O", "quadrupole_coupling_size_MHz": 8.52, "highest_NQR_line_MHz": 2.55}, "O4": {"Vzz_1e21_V_per_m2": 14.9, "asymmetry": 0.26, "isotope": "17O", "quadrupole_coupling_size_MHz": 9.23, "highest_NQR_line_MHz": 2.73}, "O5": {"Vzz_1e21_V_per_m2": 13.4, "asymmetry": 0.24, "isotope": "17O", "quadrupole_coupling_size_MHz": 8.27, "highest_NQR_line_MHz": 2.45}, "O6": {"Vzz_1e21_V_per_m2": 13.7, "asymmetry": 0.27, "isotope": "17O", "quadrupole_coupling_size_MHz": 8.45, "highest_NQR_line_MHz": 2.5}}}, "ground_state": {"method": "r²SCAN", "program": "dft", "energy_above_hull_meV_per_atom": 0, "magnetic_order": "none"}, "notes_on_the_results": {"notes": ["By Löwdin's projections, As1's p orbital along the axis of Vzz holds 0.67 electrons, and the two across it 0.66 each on average; As2's p orbital along the axis of Vzz holds 0.67 electrons, and the two across it 0.67 each on average; As3's p orbital along the axis of Vzz holds 0.67 electrons, and the two across it 0.67 each on average. These counts move charge from anions to cations, so they compare only between sites with like neighbours, and to about 0.03 electron. In our tests an imbalance of under 0.2 electron followed the gradient poorly.", "The remaining notes are on the crystal's structure and ground state.", "Only estimates put some other structures of this formula higher, so one may still be lower. They rest partly on a stored DFT result in the DFT code's r²SCAN+D3, shifted by a fit to the scale of the DFT code's r²SCAN, and partly on structures that a learned potential relaxed, and DFT didn't."]}, "run_times": {"this_property": ["r²SCAN single point with electric field gradients (39 atoms, 100 k-points): 26 s on 16 vCPUs (Intel Xeon).", "r²SCAN single point (39 atoms, 100 k-points): 33 s on 16 vCPUs (Intel Xeon).", "Together these used 16 vCPU-minutes."]}}